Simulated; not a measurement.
{"formula": "Ti6FeCo5", "space_group": "Cmmm", "property": "plasma frequency and Fermi velocity", "method": {"name": "r²SCAN", "program": "The DFT code and BoltzTraP2 26.3.1", "known_error": "In our tests on 28 metals, its plasma frequencies missed the measured ones by 13% in the median and were mostly too high, most of all in the magnets Fe and FeSn, at 1.7 and 2.6 times the measured."}, "notes": ["BoltzTraP2 interpolated the bands from 1530 irreducible k-points. The sums over the Fermi surface are at 300 K, without spin–orbit coupling. The plasma frequency is Drude's, unscreened. All electrons are taken to have one mean free path λ, which isn't calculated. Correlations that make electrons heavier are left out.", "These are the figures of the magnetic order that is given, and can change much with that order.", "The remaining notes are on the crystal's structure and ground state.", "r²SCAN can give a metal moments that are too large, or that the real one lacks, and can choose the wrong order."], "caution": "Some of these results are doubtful; see the notes after them.", "structure": {"cell": {"a": 4.222, "b": 12.668, "c": 5.973}, "sites": [["Ti", "4k", 0, 0, 0.2477], ["Ti", "8n", 0, 0.3344, 0.249], ["Fe", "2b", 0.5, 0, 0], ["Co", "2c", 0.5, 0, 0.5], ["Co", "4i", 0, 0.1673, 0], ["Co", "4j", 0, 0.1666, 0.5]], "relaxed_in": "r²SCAN", "starting_structure": "a calculated one from the Alexandria database"}, "values": {"plasma_frequency_eV": 4.0, "rms_fermi_velocity_1e5_m_per_s": 3.78, "resistivity_times_mean_free_path_1e-16_ohm_m2": 12.6, "lowest_plasma_frequency_eV": 3.99, "highest_plasma_frequency_eV": 4.01, "resistivity_times_mean_free_path_along_best_axis_1e-16_ohm_m2": 12.5, "resistivity_times_mean_free_path_along_worst_axis_1e-16_ohm_m2": 12.6, "spin_polarisation_of_current_percent": 47}, "ground_state": {"method": "r²SCAN", "program": "dft", "energy_above_hull_meV_per_atom": 0, "magnetic_order": "ferromagnetic"}, "notes_on_the_results": {"notes": ["The plasma frequency is 4.01 eV along b, 3.99 along a and 3.99 along c, with a root mean square of 4.00.", "The resistivity times λ is 12.5 × 10⁻¹⁶ Ω m² along b, 12.6 along c and 12.6 along a, with a harmonic mean of 12.6.", "The mean plasma frequency is 3.42 eV for the majority spin and 2.06 eV for the minority spin, which add in squares. In these sums the two spins have 0.47 and 0.10 states per eV and atom, with root-mean-square velocities of 3.56 and 4.74 × 10⁵ m/s. With one relaxation time, the current's spin polarisation is 47%, in favour of the majority spin.", "These figures aren't quite converged: between the two densest k-meshes that were used, the lowest, the middle and the highest plasma frequency differ by 0.18, 0.14 and 0.08 eV, and their root mean square by 3%.", "A check of the slopes at some points suggests that the interpolation makes the plasma frequency about 4% too low."]}, "run_times": {"this_property": ["r²SCAN single point with band energies, 11 runs (12 atoms, 540 k-points, spin-polarised): from 49 s (bands at 99 k-points) to 2.3 min (bands at 383 k-points) on 16 vCPUs, summing to 18 min.", "BoltzTraP2, band interpolation and Boltzmann transport, 4 runs (12 atoms, 17 bands): from 6 s (605 irreducible k-points) to 19 s (1,530 irreducible k-points) on 4 vCPUs (AMD EPYC), summing to 47 s.", "Together these used 4.9 vCPU-hours."]}}